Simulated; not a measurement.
{"material": "amorphous Mg₀.₆Hf₀.₄O₁.₄ on monolayer WS₂", "family": "amorphous insulators on monolayer channels", "design": {"channel": "WS2", "host": "Mg", "guest": "Hf", "share": 0.4, "nitrogen": 0}, "what": "one cell of amorphous Mg₀.₆Hf₀.₄O₁.₄", "formula": "Hf19Mg28O66", "method": "Quenched from the melt with the learned potential PET-MAD, which also gave the vibrations, and relaxed with its cell in r²SCAN (our DFT code). The gap with vibrations is from one snapshot, so its difference from the gap at rest is noisy. A gap is at Γ. It passes over one filled level for every 20 anions, and up to as many empty ones that are spread over fewer than ten atoms. The optical permittivity is from r²SCAN in VASP.", "check_against_measurements": {"summary": "This method failed its check, against 20 barriers for holes by photoemission on MoS₂ and WS₂ of one or more layers. A change of insulator was 1.31 eV off (root mean square), where 0.5 was allowed and predicting no change gives 1.28. The values were 1.0 eV off, and the worst, one each of TiO₂ and ZnO, 2.5 eV. Three changes of channel on silica were 0.95 eV off, against 0.57. Six conduction edges by internal photoemission were from 0.4 eV too low to 1.4 eV too high. These figures are from before hydrogen was tethered to the anions in the melt. The channel's gap, which the barrier for electrons subtracts, is unchecked, as are the density, the permittivity and the bonds.", "properties": {}}, "caveats": ["By our own rule, a cell is partly crystallised if its cations' strongest Bragg peak is over half a perfect crystal's. Glassy ones have 0.15 to 0.4 of it, and some lie between.", "The hybrid's gaps of these glasses can miss those of real films by about 2 eV either way. Silica's is 9.9 eV against a measured 8.9 (Afanas'ev and Stesmans, 2000)."], "quench_ps": 14.1, "partly_crystallised": false, "density_g_cm3": 6.059, "optical_permittivity_zz": 3.376, "gap_ev": {"r2scan": 4.19, "hse06": 5.183, "dielectric_dependent_pbe0": 6.355, "dielectric_dependent_pbe0_with_vibrations": 6.266}, "cations": {"Hf": {"anions_around": 6.263, "median_bond_angstrom": 2.103}, "Mg": {"anions_around": 4.571, "median_bond_angstrom": 2.006}}, "largest_force_left_ev_angstrom": 0.047, "structure_from_learned_potential": {"lattice_angstrom": [[11.207, 0.0, 0.0], [0.0, 11.207, 0.0], [0.0, 0.0, 11.207]], "sites_fractional": [["O", 0.7405, 0.2285, 0.7455], ["O", 0.5669, 0.3894, 0.8543], ["O", 0.4968, 0.284, 0.6406], ["O", 0.3835, 0.5323, 0.8721], ["Mg", 0.3903, 0.6848, 0.9419], ["Mg", 0.8256, 0.2784, 0.6021], ["Hf", 0.1253, 0.0415, 0.6837], ["Mg", 0.4208, 0.4345, 0.7391], ["O", 0.9425, 0.0035, 0.1407], ["Mg", 0.5217, 0.6668, 0.5297], ["O", 0.7839, 0.2303, 0.1987], ["Mg", 0.8811, 0.7926, 0.8082], ["Mg", 0.7101, 0.4121, 0.7623], ["O", 0.657, 0.1469, 0.9523], ["O", 0.9569, 0.3892, 0.6273], ["Mg", 0.4439, 0.2359, 0.3045], ["Hf", 0.2618, 0.8235, 0.3698], ["O", 0.7976, 0.7126, 0.9479], ["O", 0.9181, 0.6748, 0.674], ["Hf", 0.2507, 0.2149, 0.881], ["O", 0.8982, 0.4516, 0.3386], ["Hf", 0.7777, 0.0896, 0.0757], ["O", 0.5335, 0.0152, 0.7606], ["Hf", 0.1128, 0.5135, 0.0047], ["O", 0.1851, 0.8707, 0.5246], ["O", 0.2653, 0.0467, 0.8077], ["Hf", 0.5416, 0.3945, 0.4984], ["Mg", 0.0251, 0.4078, 0.4595], ["O", 0.1814, 0.3855, 0.5352], ["O", 0.0384, 0.6413, 0.8891], ["O", 0.5936, 0.7874, 0.2593], ["O", 0.4123, 0.8088, 0.5012], ["O", 0.4981, 0.8104, 0.9825], ["Hf", 0.9614, 0.6308, 0.301], ["O", 0.2167, 0.6478, 0.6152], ["O", 0.9325, 0.8352, 0.4836], ["O", 0.8981, 0.1328, 0.9448], ["O", 0.4473, 0.5643, 0.1099], ["O", 0.4295, 0.2221, 0.9132], ["Mg", 0.8337, 0.0779, 0.791], ["Mg", 0.32, 0.2619, 0.5719], ["Mg", 0.5713, 0.6113, 0.2303], ["O", 0.1811, 0.9114, 0.0362], ["Mg", 0.2928, 0.6032, 0.1812], ["O", 0.0786, 0.4192, 0.8527], ["O", 0.3823, 0.3501, 0.4235], ["O", 0.9499, 0.0802, 0.6564], ["O", 0.3831, 0.9007, 0.2534], ["Mg", 0.4077, 0.9434, 0.8755], ["O", 0.8117, 0.6597, 0.4086], ["Mg", 0.1129, 0.3404, 0.6947], ["Hf", 0.569, 0.1891, 0.7921], ["Mg", 0.9649, 0.2928, 0.9096], ["O", 0.0952, 0.852, 0.7254], ["O", 0.9663, 0.5762, 0.1163], ["O", 0.7969, 0.9854, 0.3304], ["O", 0.6791, 0.8889, 0.4983], ["Mg", 0.8697, 0.8341, 0.0584], ["Hf", 0.0586, 0.7386, 0.5753], ["O", 0.584, 0.5497, 0.4007], ["Mg", 0.5156, 0.1611, 0.0545], ["Mg", 0.5188, 0.9137, 0.4076], ["O", 0.7212, 0.921, 0.0573], ["Hf", 0.8182, 0.5598, 0.0163], ["O", 0.9787, 0.8814, 0.9258], ["O", 0.6975, 0.5158, 0.1389], ["O", 0.2657, 0.3672, 0.0087], ["Mg", 0.7571, 0.501, 0.4296], ["O", 0.1667, 0.98, 0.2943], ["O", 0.1778, 0.4778, 0.1892], ["O", 0.0964, 0.7655, 0.3039], ["Mg", 0.04, 0.0321, 0.998], ["Hf", 0.6821, 0.1299, 0.3452], ["O", 0.8382, 0.4503, 0.8763], ["O", 0.9907, 0.051, 0.4261], ["Hf", 0.8478, 0.9948, 0.5294], ["O", 0.1728, 0.1482, 0.0447], ["O", 0.5189, 0.0894, 0.3946], ["O", 0.2933, 0.1778, 0.2414], ["O", 0.3109, 0.7991, 0.8243], ["Hf", 0.1765, 0.2995, 0.167], ["Hf", 0.5532, 0.8976, 0.1197], ["Mg", 0.781, 0.7311, 0.5725], ["Hf", 0.2729, 0.0158, 0.1475], ["Hf", 0.2659, 0.5319, 0.49], ["Hf", 0.4445, 0.4205, 0.9945], ["O", 0.5007, 0.3111, 0.1396], ["O", 0.8819, 0.78, 0.2252], ["O", 0.0183, 0.342, 0.0749], ["Mg", 0.6586, 0.3567, 0.193], ["Hf", 0.1421, 0.7914, 0.9042], ["O", 0.7662, 0.1542, 0.5009], ["O", 0.6295, 0.7103, 0.6539], ["Mg", 0.9285, 0.3217, 0.2286], ["O", 0.6208, 0.3085, 0.3571], ["O", 0.7955, 0.9193, 0.7087], ["O", 0.2248, 0.6612, 0.0249], ["O", 0.2839, 0.3189, 0.7388], ["Hf", 0.9861, 0.9262, 0.2975], ["Mg", 0.9631, 0.5246, 0.7615], ["O", 0.4203, 0.0176, 0.0451], ["O", 0.3067, 0.6448, 0.3496], ["O", 0.0738, 0.2754, 0.3156], ["Mg", 0.1414, 0.1312, 0.3951], ["O", 0.4261, 0.5224, 0.5833], ["O", 0.7087, 0.4204, 0.5809], ["Mg", 0.6244, 0.8842, 0.6781], ["Mg", 0.7469, 0.8122, 0.3386], ["Mg", 0.3035, 0.7989, 0.6483], ["O", 0.6102, 0.0754, 0.1778], ["O", 0.2085, 0.1298, 0.5566], ["O", 0.0873, 0.1882, 0.7969], ["O", 0.0667, 0.5882, 0.4521]]}, "structure_after_r2scan": {"lattice_angstrom": [[11.458, 0.158, -0.039], [0.158, 11.221, 0.062], [-0.039, 0.062, 10.933]], "sites_fractional": [["O", 0.7352, 0.2254, 0.7416], ["O", 0.5628, 0.3875, 0.8564], ["O", 0.4947, 0.2866, 0.6385], ["O", 0.375, 0.5303, 0.8683], ["Mg", 0.3909, 0.6791, 0.9481], ["Mg", 0.8243, 0.2864, 0.6016], ["Hf", 0.1263, 0.0346, 0.6773], ["Mg", 0.4142, 0.4324, 0.7337], ["O", 0.947, 0.0055, 0.1422], ["Mg", 0.5185, 0.6707, 0.5146], ["O", 0.781, 0.2317, 0.1971], ["Mg", 0.9019, 0.7945, 0.8004], ["Mg", 0.7054, 0.4062, 0.7689], ["O", 0.6579, 0.1401, 0.9554], ["O", 0.9594, 0.382, 0.6265], ["Mg", 0.4357, 0.2462, 0.3019], ["Hf", 0.2629, 0.8273, 0.3794], ["O", 0.8066, 0.7119, 0.9403], ["O", 0.9296, 0.6702, 0.6657], ["Hf", 0.254, 0.2053, 0.8804], ["O", 0.8959, 0.4485, 0.3383], ["Hf", 0.7822, 0.0871, 0.088], ["O", 0.5308, 0.0157, 0.7609], ["Hf", 0.1133, 0.5124, 0.003], ["O", 0.1887, 0.8871, 0.5385], ["O", 0.2661, 0.0387, 0.8031], ["Hf", 0.5407, 0.3985, 0.496], ["Mg", 0.0277, 0.3982, 0.4582], ["O", 0.1847, 0.3836, 0.5349], ["O", 0.0417, 0.6423, 0.8885], ["O", 0.6017, 0.7814, 0.253], ["O", 0.4074, 0.8149, 0.5054], ["O", 0.4998, 0.8043, 0.9828], ["Hf", 0.9612, 0.6214, 0.3028], ["O", 0.2185, 0.6541, 0.5992], ["O", 0.9119, 0.8381, 0.4894], ["O", 0.8963, 0.137, 0.9513], ["O", 0.4464, 0.5601, 0.1057], ["O", 0.4305, 0.219, 0.9137], ["Mg", 0.8309, 0.0785, 0.7991], ["Mg", 0.3226, 0.2584, 0.5667], ["Mg", 0.5737, 0.6105, 0.2191], ["O", 0.1876, 0.91, 0.0382], ["Mg", 0.2957, 0.5933, 0.1817], ["O", 0.0786, 0.4186, 0.85], ["O", 0.3793, 0.3689, 0.4168], ["O", 0.9522, 0.0773, 0.6686], ["O", 0.3841, 0.9054, 0.2667], ["Mg", 0.4077, 0.9383, 0.8745], ["O", 0.8115, 0.6575, 0.4016], ["Mg", 0.1163, 0.3329, 0.6932], ["Hf", 0.5686, 0.1857, 0.7934], ["Mg", 0.9708, 0.2894, 0.9085], ["O", 0.0857, 0.8431, 0.7254], ["O", 0.9665, 0.572, 0.1151], ["O", 0.8041, 0.9873, 0.3247], ["O", 0.6589, 0.9608, 0.49], ["Mg", 0.8738, 0.8316, 0.0539], ["Hf", 0.0617, 0.7415, 0.5601], ["O", 0.5838, 0.549, 0.3916], ["Mg", 0.5189, 0.1558, 0.0586], ["Mg", 0.4945, 0.9393, 0.4192], ["O", 0.7258, 0.9179, 0.0605], ["Hf", 0.8207, 0.5587, 0.0133], ["O", 0.9842, 0.8831, 0.9293], ["O", 0.7004, 0.5133, 0.1348], ["O", 0.2631, 0.3631, 0.011], ["Mg", 0.7533, 0.5013, 0.424], ["O", 0.1648, 0.9728, 0.2916], ["O", 0.1782, 0.475, 0.1986], ["O", 0.0875, 0.7688, 0.3545], ["Mg", 0.0422, 0.0341, 0.9989], ["Hf", 0.6657, 0.1179, 0.3654], ["O", 0.8385, 0.45, 0.8715], ["O", 0.0004, 0.0432, 0.4396], ["Hf", 0.8509, 0.0053, 0.536], ["O", 0.1741, 0.146, 0.0472], ["O", 0.4943, 0.1116, 0.4053], ["O", 0.2874, 0.176, 0.25], ["O", 0.3096, 0.7952, 0.8287], ["Hf", 0.1712, 0.2977, 0.1704], ["Hf", 0.5616, 0.8951, 0.1164], ["Mg", 0.7947, 0.7212, 0.5692], ["Hf", 0.2761, 0.0146, 0.1498], ["Hf", 0.2653, 0.526, 0.4796], ["Hf", 0.4375, 0.4138, 0.9914], ["O", 0.4997, 0.3082, 0.1399], ["O", 0.8955, 0.7788, 0.2236], ["O", 0.0186, 0.3417, 0.0761], ["Mg", 0.6555, 0.3534, 0.1928], ["Hf", 0.1444, 0.7895, 0.9073], ["O", 0.786, 0.1698, 0.4868], ["O", 0.6362, 0.7338, 0.616], ["Mg", 0.9235, 0.3144, 0.2296], ["O", 0.615, 0.3038, 0.36], ["O", 0.7953, 0.9233, 0.7088], ["O", 0.2232, 0.6572, 0.029], ["O", 0.2854, 0.3134, 0.7395], ["Hf", 0.9839, 0.9264, 0.3043], ["Mg", 0.9639, 0.5199, 0.7548], ["O", 0.4225, 0.0155, 0.0472], ["O", 0.306, 0.6515, 0.3454], ["O", 0.0684, 0.2699, 0.3191], ["Mg", 0.1428, 0.1251, 0.3937], ["O", 0.4253, 0.5302, 0.5793], ["O", 0.7041, 0.4266, 0.5831], ["Mg", 0.6292, 0.8997, 0.6664], ["Mg", 0.7529, 0.8161, 0.3276], ["Mg", 0.3031, 0.7934, 0.6524], ["O", 0.6102, 0.0687, 0.1897], ["O", 0.2059, 0.1355, 0.5577], ["O", 0.0921, 0.185, 0.8017], ["O", 0.0664, 0.573, 0.4495]]}, "run_times": ["r²SCAN and HSE06 on the channel in our DFT code, 2 runs (3 to 12 atoms): 22 to 28 s each on 16 vCPUs (AMD EPYC, Intel Xeon).", "melt, quench and vibrations of the glass with PET-MAD, 6 runs (113 atoms): 3,678 to 3,972 s each on 4 vCPUs (AMD EPYC).", "r²SCAN relaxation of the glass in our DFT code, 6 runs (113 atoms): 161 to 482 s each on 16 vCPUs (AMD EPYC, Intel Xeon).", "levels of the glass in our DFT code, once with HSE06 and twice with dielectric-dependent PBE0, 6 runs (113 atoms): 420 to 601 s each on 16 vCPUs (AMD EPYC).", "melt and quench of the film with PET-MAD, 16 runs (137 atoms): 1,039 to 3,076 s each on 4 vCPUs (AMD EPYC, Intel Xeon).", "relaxation of the sheet on the film with PET-MAD and D3, 16 runs (173 atoms): 368 to 714 s each on 4 vCPUs (AMD EPYC).", "r²SCAN+rVV10 relaxation of the stack in our DFT code, 16 runs (173 atoms): 63 to 278 s each on 16 vCPUs (AMD EPYC, Intel Xeon)."]}